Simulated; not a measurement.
{"formula": "MgCO3", "space_group": "R-3c", "property": "point defect", "of": {"defect": "interstitial Li"}, "method": {"name": "HSE06 supercell at one k-point, with the atoms held where r²SCAN left them after a search in PBEsol, and corrected for its size", "program": "VASP 6.6.1, with our DFT code for the band gap and the permittivities, and pydefect 0.10.1 for the correction", "known_error": "This sort of defect wasn't checked systematically, but donors' levels deeper than 0.1 eV were 0.3 eV from measured ones on average, and anion vacancies' 0.5 eV."}, "notes": ["Charges from +1 to −1 were calculated, in a supercell of 110 atoms whose images lie 10.3 Å apart. There, at one mean-value k-point, away from Γ, VASP relaxed seven defect structures with PBEsol, and then, with r²SCAN, the best at each charge that the defect held. A relaxation stops, often at its first step in the second functional, once it is predicted to gain under 4 meV more in the first or 8 meV in the second, and that gain is counted. One that runs out of steps may have up to 50 meV left. The size correction (after Kumagai and Oba) uses a static permittivity of 5.5 to 7.1 by axis.", "Only its likeliest places were calculated, so a lower one may have been missed. Only the nearest neighbours are listed, so longer bonds may be left out.", "The remaining notes are on the crystal's structure and ground state.", "The gap in r²SCAN is typically 20 to 30% too narrow, by our tests."], "caution": "Some of these results are doubtful; see the notes after them.", "values": {"host_band_gap_eV": 7.16, "stable_charges": [1, 0], "further_charges_may_be_stable": true, "transition_levels": [{"charges": "+1/0", "above_valence_band_eV": 5.15, "below_conduction_band_eV": 2.02}]}, "structure": {"cell": {"a": 4.636, "c": 14.949}, "sites": [["Mg", "6b", 0, 0, 0], ["C", "6a", 0, 0, 0.25], ["O", "18e", 0.277, 0, 0.25]], "relaxed_in": "r²SCAN", "starting_structure": "a measured one from the Crystallography Open Database"}, "ground_state": {"method": "r²SCAN", "program": "our DFT code", "energy_above_hull_meV_per_atom": 0, "magnetic_order": "none"}, "notes_on_the_results": {"notes": ["VASP then ran HSE06 on three of the defect's structures and on the perfect cell, with the atoms held. Those are the states that were stable in r²SCAN or might become so, and the hybrid hasn't tested any other charge. The valence-band top is the perfect cell's highest level, moved by r²SCAN's step from its k-point to the true top, and the gap of 7.2 eV is HSE06's by our DFT code.", "The study in r²SCAN has these doubts. A charge more negative than 0 would be unusual for this defect, and isn't counted. Whether a charge more negative than 0 is stable isn't known, since that turns on an energy that this method can't give. The hybrid ran only on its structures, so a level beside a charge of −1 isn't settled here either.", "As the Fermi level rises through the gap, the defect's charge seems to go from +1 to 0, then −1. (+1/0) lies 5.15 eV above the valence-band top and 2.02 eV below the conduction-band bottom. (0/−1) isn't settled, and came out 6.25 eV above the valence-band top and 0.91 eV below the conduction-band bottom.", "Counting from the valence-band top, the study from r²SCAN's energies, in the same gap, has (+1/0) at 4.98 eV; (0/−1) at 6.21 eV. Not all of that study's levels are settled.", "At a charge of +1, it has 5 O at 1.81 to 2.20 Å and 1 C at 1.90 Å. At a charge of 0, with one unpaired electron and 61% of the atoms' spin on one C, it has 6 O at 1.92 to 2.03 Å and 1 C at 1.94 Å. At a charge of −1, it has 6 O at 1.91 to 2.00 Å and 1 C at 2.00 Å.", "At a charge of −1 the defect has more electrons than its kind usually holds. The extra electrons may be trapped on the host's atoms beside it, and no run shows whether they would be lower if trapped far away.", "HSE06 often makes so wide a gap too narrow, by a few tenths of an eV or, in the widest, by over 2 eV, so levels may lie further from one edge or both than is given, and one just inside the true gap may be missed.", "The remaining notes are on the crystal's structure and ground state.", "Learned potentials relaxed some other structures of this formula and put them higher, and DFT didn't calculate them, so one may still be lower."]}, "run_times": {"this_property": ["Our DFT code, r²SCAN single point (10 atoms, 100 k-points): 6 s on 4 vCPUs (AMD EPYC).", "Our DFT code, HSE06 single point with band energies (10 atoms, 4×4×4 k-mesh, bands at 4 k-points): 15 s on 16 vCPUs (AMD EPYC).", "Our DFT code, r²SCAN single point with band energies (10 atoms, 200 k-points, bands at 4 k-points): 4 s on 4 vCPUs (AMD EPYC).", "Our DFT code, r²SCAN DFPT Γ-point phonons, permittivity and Born charges with their ground state (10 atoms, 100 k-points, further k-points of its own for the field's response): 9 s on 16 vCPUs (AMD EPYC).", "pydefect, finite-size charge corrections, 9 runs: 2 to 3 s each on 4 vCPUs (AMD EPYC), summing to 26 s.", "Its runs, timed or not, include those on the perfect crystal, and the semilocal search for the defect's structures."]}}